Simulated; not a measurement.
{"formula": "InVO4", "space_group": "P2/c", "property": "lattice thermal conductivity", "of": {"temperature_K": 300}, "method": {"name": "harmonic phonons by finite displacements in r²SCAN", "program": "Our DFT code for the forces and phonopy 4.13 for the interpolation, with our own scripts for the force constants and sums", "known_error": "In our tests of r²SCAN, 11 of 136 crystals with a measured structure had an imaginary mode, and in 7 crystals whose lowest mode was at 20i to 73i cm⁻¹, VASP's lay within 9 cm⁻¹ of it."}, "notes": ["Wavevectors q are in the reciprocal axes of the conventional cell.", "The remaining notes are on the crystal's structure and ground state.", "A real form can lie above another if it is made at high pressure or temperature. DFT can also misrank two forms, as r²SCAN puts rutile above anatase, and hcp Co above bcc.", "The gap in r²SCAN is typically 20 to 30% too narrow, by our tests."], "caution": "Some of these results are doubtful; see the notes after them.", "values": {"conductivity_W_per_m_K": null}, "structure": {"cell": {"a": 4.737, "b": 5.632, "c": 4.942, "beta": 92.15}, "sites": [["In", "2e", 0, 0.2005, 0.25], ["V", "2f", 0.5, 0.6809, 0.25], ["O", "4g", 0.2515, 0.1235, 0.611], ["O", "4g", 0.2897, 0.4032, 0.0441]], "relaxed_in": "r²SCAN", "starting_structure": "a calculated one from the Materials Project"}, "ground_state": {"method": "r²SCAN", "program": "our DFT code", "energy_above_hull_meV_per_atom": 57, "magnetic_order": "none"}, "notes_on_the_results": {"notes": ["No conductivity was calculated, since the Boltzmann equation needs every phonon to be real.", "There are imaginary modes at 1 of the 8 wavevectors that were calculated. The lowest calculated mode is 40i cm⁻¹ at q = (0, 1/2, 0). It has 53% of its kinetic energy on In, 32% on V and 15% on O. V moves furthest. So the crystal would distort at 0 K, unless zero-point motion prevents it. Heat can make such a structure stable, which harmonic phonons can't show.", "The remaining notes are on the crystal's structure and ground state.", "The crystal lies 57 meV per atom above another structure of this formula, a measured one (COD 2106117) in space group Cmcm."]}, "run_times": {"this_property": ["Our DFT code, r²SCAN single point (12 atoms, 256 k-points): 21 s on 4 vCPUs (AMD EPYC).", "Our DFT code, r²SCAN single point, 84 runs: from 9 s (12 atoms, 256 k-points) to 56 s (24 atoms, 128 k-points) on 16 vCPUs, summing to 30 min.", "Our DFT code, r²SCAN DFPT permittivity and Born charges with their ground state (12 atoms, 108 k-points, further k-points of its own for the field's response): 19 s on 16 vCPUs (AMD EPYC).", "phonopy, phonon spectrum and thermal properties from given force constants (12 atoms): 5 s on 4 vCPUs (AMD EPYC).", "phonopy, phonon density of states from given force constants (12 atoms): 3 s on 4 vCPUs (AMD EPYC).", "Together these used 8.0 vCPU-hours."]}}